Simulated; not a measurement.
{"series": "A molecule breaks one of a surface atom's bonds (the proton's relay: none; the surface: α-cristobalite SiO₂(101) with 4.9 single silanols per nm²; the site: 1; the bond: to *O (a back bond); the atom's end groups: F₂; the atom's bonds to the solid: 2; the earlier steps: 1 × HF; the reacting element: Ti)", "what_changes": "the etchant", "about": "These values are gathered from the members' own records, and the series may have further members that aren't given here. A pair of members is compared in the methods that have both. The methods disagree on it if two put it in opposite orders, each by more than any stated margin, and it's otherwise too close to tell if one is within that margin. Signs are counted likewise. A percentage is null where the mean size is within the margin. Agreement between methods doesn't show that they're right.", "quantities": [{"quantity": "the barrier from the lowest earlier minimum on the surface to the saddle, in eV", "methods_and_checks": ["Plane-wave PAW DFT on slabs in VASP 6.6.1, with no zero-point terms. A learned potential proposed the structures, r²SCAN+rVV10 converged them, and any other method is a single point on those. Where 17 saddles from the same search were set against experiments, mostly for small molecules on silicon and metals, r²SCAN+rVV10's energy from the gas was off by 0.38 eV on average (70% of their mean size), and too low in 16. Against seven measured activation energies of eliminations from silanes, halodisilanes and germanes in the gas, r²SCAN+rVV10 with zero-point terms was off by 0.18 eV on average (8%), and missed our mark on the changes between like reactions (0.28 eV off, or about 100% of their mean size). On those molecules ωB97M-V (7%) and CCSD(T) (5%) met our marks. The highest step of one atom's removal didn't predict the measured activation energies of eight whole etches of Si and SiO₂, and missed our mark. Three of those, all by halogens or their atoms, had a stage for which no path to a stable product was found, and the other five were off by 0.8 eV on average (about 80%). These checks, and any counts of repeated searches, are from calculations in our DFT code, another code. The quickest 26 of 28 steps that were searched afresh in both codes had the same sort of outcome, though in one a search found only a part of the path. Their r²SCAN+rVV10 barriers and other energies differed by a mean 0.018 eV (under 2%), and by at most 0.05 eV but for two reaction energies (0.13 and 0.28 eV), whose searches probably found different products. The other 2 weren't compared. RPBE has no dispersion term, so can put a state that dispersion binds, as it does a large adsorbed molecule, far too high. The methods' agreement is therefore also counted without it. A value “on a cluster” is a hybrid's on the slab, corrected to the named method on a cluster that is cut from it, and so isn't independent of that hybrid's."], "members": [{"member": "HCl", "note": "It counts from an adsorbed form off the path, in which the gas lies 5.2 Å from the nearest of the surface's reacting atoms, and 0.17 eV of it in r²SCAN+rVV10 is only the rise from there to the path's start.", "r²SCAN+rVV10": 0.58, "HSE06-D3(BJ)": 0.7, "rev-vdW-DF2": 0.69, "RPBE": 0.87, "ωB97M-V on a cluster": 0.7}, {"member": "HF", "r²SCAN+rVV10": 0.51, "HSE06-D3(BJ)": 0.65, "rev-vdW-DF2": 0.58, "RPBE": 0.7, "ωB97M-V on a cluster": 0.64}, {"member": "H₂O", "r²SCAN+rVV10": 0.94, "HSE06-D3(BJ)": 0.93, "rev-vdW-DF2": 0.91, "RPBE": 0.92, "ωB97M-V on a cluster": 0.98}], "agreement": {"margin": 0.03, "all methods but RPBE and ωB97M-V on a cluster": {"on_each_member's_sign": {"agree": 3, "disagree": 0}, "on_each_pair's_order": {"agree": 3, "disagree": 0}}, "all methods": {"on_each_member's_sign": {"agree": 3, "disagree": 0}, "on_each_pair's_order": {"agree": 3, "disagree": 0}}, "HSE06-D3(BJ) against r²SCAN+rVV10": {"on_each_member's_sign": {"agree": 3, "disagree": 0}, "on_each_pair's_order": {"agree": 3, "disagree": 0}, "mean_difference": 0.0833, "mean_absolute_difference_as_percent_of_the_mean_size": 13.3, "mean_absolute_difference_in_changes_between_members_as_percent_of_their_mean_size": 34.9}, "rev-vdW-DF2 against r²SCAN+rVV10": {"on_each_member's_sign": {"agree": 3, "disagree": 0}, "on_each_pair's_order": {"agree": 3, "disagree": 0}, "mean_difference": 0.05, "mean_absolute_difference_as_percent_of_the_mean_size": 10.3, "mean_absolute_difference_in_changes_between_members_as_percent_of_their_mean_size": 32.6}, "RPBE against r²SCAN+rVV10": {"on_each_member's_sign": {"agree": 3, "disagree": 0}, "on_each_pair's_order": {"agree": 3, "disagree": 0}, "mean_difference": 0.153, "mean_absolute_difference_as_percent_of_the_mean_size": 24.6, "mean_absolute_difference_in_changes_between_members_as_percent_of_their_mean_size": 72.1}, "ωB97M-V on a cluster against r²SCAN+rVV10": {"on_each_member's_sign": {"agree": 3, "disagree": 0}, "on_each_pair's_order": {"agree": 3, "disagree": 0}, "mean_difference": 0.0967, "mean_absolute_difference_as_percent_of_the_mean_size": 14.3, "mean_absolute_difference_in_changes_between_members_as_percent_of_their_mean_size": 20.9}}}, {"quantity": "the largest rise on the whole way from the reactants to the products, any desorption included, in eV", "methods_and_checks": ["Plane-wave PAW DFT on slabs in VASP 6.6.1, with no zero-point terms. A learned potential proposed the structures, r²SCAN+rVV10 converged them, and any other method is a single point on those. Where 17 saddles from the same search were set against experiments, mostly for small molecules on silicon and metals, r²SCAN+rVV10's energy from the gas was off by 0.38 eV on average (70% of their mean size), and too low in 16. Against seven measured activation energies of eliminations from silanes, halodisilanes and germanes in the gas, r²SCAN+rVV10 with zero-point terms was off by 0.18 eV on average (8%), and missed our mark on the changes between like reactions (0.28 eV off, or about 100% of their mean size). On those molecules ωB97M-V (7%) and CCSD(T) (5%) met our marks. The highest step of one atom's removal didn't predict the measured activation energies of eight whole etches of Si and SiO₂, and missed our mark. Three of those, all by halogens or their atoms, had a stage for which no path to a stable product was found, and the other five were off by 0.8 eV on average (about 80%). These checks, and any counts of repeated searches, are from calculations in our DFT code, another code. The quickest 26 of 28 steps that were searched afresh in both codes had the same sort of outcome, though in one a search found only a part of the path. Their r²SCAN+rVV10 barriers and other energies differed by a mean 0.018 eV (under 2%), and by at most 0.05 eV but for two reaction energies (0.13 and 0.28 eV), whose searches probably found different products. The other 2 weren't compared. RPBE has no dispersion term, so can put a state that dispersion binds, as it does a large adsorbed molecule, far too high. The methods' agreement is therefore also counted without it. A value “on a cluster” is a hybrid's on the slab, corrected to the named method on a cluster that is cut from it, and so isn't independent of that hybrid's."], "members": [{"member": "HCl", "note": "It counts from an adsorbed form off the path, in which the gas lies 5.2 Å from the nearest of the surface's reacting atoms, and 0.17 eV of it in r²SCAN+rVV10 is only the rise from there to the path's start.", "r²SCAN+rVV10": 0.58, "HSE06-D3(BJ)": 0.7, "rev-vdW-DF2": 0.69, "RPBE": 0.87, "ωB97M-V on a cluster": 0.7}, {"member": "HF", "r²SCAN+rVV10": 0.51, "HSE06-D3(BJ)": 0.65, "rev-vdW-DF2": 0.58, "RPBE": 0.7, "ωB97M-V on a cluster": 0.64}, {"member": "H₂O", "r²SCAN+rVV10": 0.94, "HSE06-D3(BJ)": 0.93, "rev-vdW-DF2": 0.91, "RPBE": 0.92, "ωB97M-V on a cluster": 0.98}], "agreement": {"margin": 0.03, "all methods but RPBE and ωB97M-V on a cluster": {"on_each_member's_sign": {"agree": 3, "disagree": 0}, "on_each_pair's_order": {"agree": 3, "disagree": 0}}, "all methods": {"on_each_member's_sign": {"agree": 3, "disagree": 0}, "on_each_pair's_order": {"agree": 3, "disagree": 0}}, "HSE06-D3(BJ) against r²SCAN+rVV10": {"on_each_member's_sign": {"agree": 3, "disagree": 0}, "on_each_pair's_order": {"agree": 3, "disagree": 0}, "mean_difference": 0.0833, "mean_absolute_difference_as_percent_of_the_mean_size": 13.3, "mean_absolute_difference_in_changes_between_members_as_percent_of_their_mean_size": 34.9}, "rev-vdW-DF2 against r²SCAN+rVV10": {"on_each_member's_sign": {"agree": 3, "disagree": 0}, "on_each_pair's_order": {"agree": 3, "disagree": 0}, "mean_difference": 0.05, "mean_absolute_difference_as_percent_of_the_mean_size": 10.3, "mean_absolute_difference_in_changes_between_members_as_percent_of_their_mean_size": 32.6}, "RPBE against r²SCAN+rVV10": {"on_each_member's_sign": {"agree": 3, "disagree": 0}, "on_each_pair's_order": {"agree": 3, "disagree": 0}, "mean_difference": 0.153, "mean_absolute_difference_as_percent_of_the_mean_size": 24.6, "mean_absolute_difference_in_changes_between_members_as_percent_of_their_mean_size": 72.1}, "ωB97M-V on a cluster against r²SCAN+rVV10": {"on_each_member's_sign": {"agree": 3, "disagree": 0}, "on_each_pair's_order": {"agree": 3, "disagree": 0}, "mean_difference": 0.0967, "mean_absolute_difference_as_percent_of_the_mean_size": 14.3, "mean_absolute_difference_in_changes_between_members_as_percent_of_their_mean_size": 20.9}}}, {"quantity": "the saddle's energy from the gas, in eV", "methods_and_checks": ["Plane-wave PAW DFT on slabs in VASP 6.6.1, with no zero-point terms. A learned potential proposed the structures, r²SCAN+rVV10 converged them, and any other method is a single point on those. Where 17 saddles from the same search were set against experiments, mostly for small molecules on silicon and metals, r²SCAN+rVV10's energy from the gas was off by 0.38 eV on average (70% of their mean size), and too low in 16. Against seven measured activation energies of eliminations from silanes, halodisilanes and germanes in the gas, r²SCAN+rVV10 with zero-point terms was off by 0.18 eV on average (8%), and missed our mark on the changes between like reactions (0.28 eV off, or about 100% of their mean size). On those molecules ωB97M-V (7%) and CCSD(T) (5%) met our marks. The highest step of one atom's removal didn't predict the measured activation energies of eight whole etches of Si and SiO₂, and missed our mark. Three of those, all by halogens or their atoms, had a stage for which no path to a stable product was found, and the other five were off by 0.8 eV on average (about 80%). These checks, and any counts of repeated searches, are from calculations in our DFT code, another code. The quickest 26 of 28 steps that were searched afresh in both codes had the same sort of outcome, though in one a search found only a part of the path. Their r²SCAN+rVV10 barriers and other energies differed by a mean 0.018 eV (under 2%), and by at most 0.05 eV but for two reaction energies (0.13 and 0.28 eV), whose searches probably found different products. The other 2 weren't compared. RPBE has no dispersion term, so can put a state that dispersion binds, as it does a large adsorbed molecule, far too high. The methods' agreement is therefore also counted without it. A value “on a cluster” is a hybrid's on the slab, corrected to the named method on a cluster that is cut from it, and so isn't independent of that hybrid's."], "members": [{"member": "HCl", "r²SCAN+rVV10": 0.14, "HSE06-D3(BJ)": 0.25, "rev-vdW-DF2": 0.28, "RPBE": 0.77, "ωB97M-V on a cluster": 0.28}, {"member": "HF", "r²SCAN+rVV10": -0.21, "HSE06-D3(BJ)": -0.02, "rev-vdW-DF2": -0.09, "RPBE": 0.31, "ωB97M-V on a cluster": -0.03}, {"member": "H₂O", "r²SCAN+rVV10": 0.16, "HSE06-D3(BJ)": 0.32, "rev-vdW-DF2": 0.29, "RPBE": 0.82, "ωB97M-V on a cluster": 0.3}], "agreement": {"margin": 0.03, "all methods but RPBE and ωB97M-V on a cluster": {"on_each_member's_sign": {"agree": 2, "disagree": 0, "too_close_to_tell": 1}, "on_each_pair's_order": {"agree": 2, "disagree": 0, "too_close_to_tell": 1}}, "all methods": {"on_each_member's_sign": {"agree": 2, "disagree": 1}, "on_each_pair's_order": {"agree": 2, "disagree": 0, "too_close_to_tell": 1}}, "HSE06-D3(BJ) against r²SCAN+rVV10": {"on_each_member's_sign": {"agree": 2, "disagree": 0, "too_close_to_tell": 1}, "on_each_pair's_order": {"agree": 2, "disagree": 0, "too_close_to_tell": 1}, "mean_difference": 0.153, "mean_absolute_difference_as_percent_of_the_mean_size": 90.2, "mean_absolute_difference_in_changes_between_members_as_percent_of_their_mean_size": 21.6}, "rev-vdW-DF2 against r²SCAN+rVV10": {"on_each_member's_sign": {"agree": 3, "disagree": 0}, "on_each_pair's_order": {"agree": 2, "disagree": 0, "too_close_to_tell": 1}, "mean_difference": 0.13, "mean_absolute_difference_as_percent_of_the_mean_size": 76.5, "mean_absolute_difference_in_changes_between_members_as_percent_of_their_mean_size": 5.4}, "RPBE against r²SCAN+rVV10": {"on_each_member's_sign": {"agree": 2, "disagree": 1}, "on_each_pair's_order": {"agree": 2, "disagree": 0, "too_close_to_tell": 1}, "mean_difference": 0.603, "mean_absolute_difference_as_percent_of_the_mean_size": 354.9, "mean_absolute_difference_in_changes_between_members_as_percent_of_their_mean_size": 37.8}, "ωB97M-V on a cluster against r²SCAN+rVV10": {"on_each_member's_sign": {"agree": 2, "disagree": 0, "too_close_to_tell": 1}, "on_each_pair's_order": {"agree": 2, "disagree": 0, "too_close_to_tell": 1}, "mean_difference": 0.153, "mean_absolute_difference_as_percent_of_the_mean_size": 90.2, "mean_absolute_difference_in_changes_between_members_as_percent_of_their_mean_size": 10.8}}}, {"quantity": "the adsorption energy, in eV", "methods_and_checks": ["Plane-wave PAW DFT on slabs in VASP 6.6.1, with no zero-point terms. A learned potential proposed the structures, r²SCAN+rVV10 converged them, and any other method is a single point on those. Where 17 saddles from the same search were set against experiments, mostly for small molecules on silicon and metals, r²SCAN+rVV10's energy from the gas was off by 0.38 eV on average (70% of their mean size), and too low in 16. Against seven measured activation energies of eliminations from silanes, halodisilanes and germanes in the gas, r²SCAN+rVV10 with zero-point terms was off by 0.18 eV on average (8%), and missed our mark on the changes between like reactions (0.28 eV off, or about 100% of their mean size). On those molecules ωB97M-V (7%) and CCSD(T) (5%) met our marks. The highest step of one atom's removal didn't predict the measured activation energies of eight whole etches of Si and SiO₂, and missed our mark. Three of those, all by halogens or their atoms, had a stage for which no path to a stable product was found, and the other five were off by 0.8 eV on average (about 80%). These checks, and any counts of repeated searches, are from calculations in our DFT code, another code. The quickest 26 of 28 steps that were searched afresh in both codes had the same sort of outcome, though in one a search found only a part of the path. Their r²SCAN+rVV10 barriers and other energies differed by a mean 0.018 eV (under 2%), and by at most 0.05 eV but for two reaction energies (0.13 and 0.28 eV), whose searches probably found different products. The other 2 weren't compared. RPBE has no dispersion term, so can put a state that dispersion binds, as it does a large adsorbed molecule, far too high. The methods' agreement is therefore also counted without it. A value “on a cluster” is a hybrid's on the slab, corrected to the named method on a cluster that is cut from it, and so isn't independent of that hybrid's."], "members": [{"member": "HCl", "r²SCAN+rVV10": -0.44, "HSE06-D3(BJ)": -0.45, "rev-vdW-DF2": -0.41, "RPBE": -0.1, "ωB97M-V on a cluster": -0.42}, {"member": "HF", "r²SCAN+rVV10": -0.72, "HSE06-D3(BJ)": -0.67, "rev-vdW-DF2": -0.66, "RPBE": -0.39, "ωB97M-V on a cluster": -0.67}, {"member": "H₂O", "r²SCAN+rVV10": -0.78, "HSE06-D3(BJ)": -0.62, "rev-vdW-DF2": -0.62, "RPBE": -0.1, "ωB97M-V on a cluster": -0.68}], "agreement": {"margin": 0.03, "all methods but RPBE and ωB97M-V on a cluster": {"on_each_member's_sign": {"agree": 3, "disagree": 0}, "on_each_pair's_order": {"agree": 2, "disagree": 1}}, "all methods": {"on_each_member's_sign": {"agree": 3, "disagree": 0}, "on_each_pair's_order": {"agree": 1, "disagree": 1, "too_close_to_tell": 1}}, "HSE06-D3(BJ) against r²SCAN+rVV10": {"on_each_member's_sign": {"agree": 3, "disagree": 0}, "on_each_pair's_order": {"agree": 2, "disagree": 1}, "mean_difference": 0.0667, "mean_absolute_difference_as_percent_of_the_mean_size": 11.3, "mean_absolute_difference_in_changes_between_members_as_percent_of_their_mean_size": 50.0}, "rev-vdW-DF2 against r²SCAN+rVV10": {"on_each_member's_sign": {"agree": 3, "disagree": 0}, "on_each_pair's_order": {"agree": 2, "disagree": 1}, "mean_difference": 0.0833, "mean_absolute_difference_as_percent_of_the_mean_size": 12.9, "mean_absolute_difference_in_changes_between_members_as_percent_of_their_mean_size": 38.2}, "RPBE against r²SCAN+rVV10": {"on_each_member's_sign": {"agree": 3, "disagree": 0}, "on_each_pair's_order": {"agree": 1, "disagree": 1, "too_close_to_tell": 1}, "mean_difference": 0.45, "mean_absolute_difference_as_percent_of_the_mean_size": 69.6, "mean_absolute_difference_in_changes_between_members_as_percent_of_their_mean_size": 102.9}, "ωB97M-V on a cluster against r²SCAN+rVV10": {"on_each_member's_sign": {"agree": 3, "disagree": 0}, "on_each_pair's_order": {"agree": 2, "disagree": 0, "too_close_to_tell": 1}, "mean_difference": 0.0567, "mean_absolute_difference_as_percent_of_the_mean_size": 8.8, "mean_absolute_difference_in_changes_between_members_as_percent_of_their_mean_size": 23.5}}}, {"quantity": "the reaction energy, in eV", "methods_and_checks": ["Plane-wave PAW DFT on slabs in VASP 6.6.1, with no zero-point terms. A learned potential proposed the structures, r²SCAN+rVV10 converged them, and any other method is a single point on those. Where 17 saddles from the same search were set against experiments, mostly for small molecules on silicon and metals, r²SCAN+rVV10's energy from the gas was off by 0.38 eV on average (70% of their mean size), and too low in 16. Against seven measured activation energies of eliminations from silanes, halodisilanes and germanes in the gas, r²SCAN+rVV10 with zero-point terms was off by 0.18 eV on average (8%), and missed our mark on the changes between like reactions (0.28 eV off, or about 100% of their mean size). On those molecules ωB97M-V (7%) and CCSD(T) (5%) met our marks. The highest step of one atom's removal didn't predict the measured activation energies of eight whole etches of Si and SiO₂, and missed our mark. Three of those, all by halogens or their atoms, had a stage for which no path to a stable product was found, and the other five were off by 0.8 eV on average (about 80%). These checks, and any counts of repeated searches, are from calculations in our DFT code, another code. The quickest 26 of 28 steps that were searched afresh in both codes had the same sort of outcome, though in one a search found only a part of the path. Their r²SCAN+rVV10 barriers and other energies differed by a mean 0.018 eV (under 2%), and by at most 0.05 eV but for two reaction energies (0.13 and 0.28 eV), whose searches probably found different products. The other 2 weren't compared. RPBE has no dispersion term, so can put a state that dispersion binds, as it does a large adsorbed molecule, far too high. The methods' agreement is therefore also counted without it. A value “on a cluster” is a hybrid's on the slab, corrected to the named method on a cluster that is cut from it, and so isn't independent of that hybrid's."], "members": [{"member": "HCl", "note": "It's to the lowest product found. The path's own is -0.10 eV in r²SCAN+rVV10. The lowest product also has Ti81–O98 and Ti81–O105 formed, and O57–Ti81 parted, which its energy includes.", "r²SCAN+rVV10": -0.37, "HSE06-D3(BJ)": -0.24, "rev-vdW-DF2": -0.28, "RPBE": 0.13}, {"member": "HF", "note": "It's to the lowest product found. The path's own is -0.49 eV in r²SCAN+rVV10. The lowest product also has Ti81–O98 and Ti81–O105 formed, and O57–Ti81 parted, which its energy includes.", "r²SCAN+rVV10": -0.59, "HSE06-D3(BJ)": -0.38, "rev-vdW-DF2": -0.48, "RPBE": -0.23}, {"member": "H₂O", "note": "It's to the lowest product found. The path's own is -0.02 eV in r²SCAN+rVV10. The lowest product also has Ti81–O98 formed, and O57–Ti81 parted, which its energy includes.", "r²SCAN+rVV10": -0.07, "HSE06-D3(BJ)": 0.03, "rev-vdW-DF2": -0.02, "RPBE": 0.38}], "agreement": {"margin": 0.03, "all methods but RPBE": {"on_each_member's_sign": {"agree": 2, "disagree": 0, "too_close_to_tell": 1}, "on_each_pair's_order": {"agree": 3, "disagree": 0}}, "all methods": {"on_each_member's_sign": {"agree": 1, "disagree": 2}, "on_each_pair's_order": {"agree": 3, "disagree": 0}}, "HSE06-D3(BJ) against r²SCAN+rVV10": {"on_each_member's_sign": {"agree": 2, "disagree": 0, "too_close_to_tell": 1}, "on_each_pair's_order": {"agree": 3, "disagree": 0}, "mean_difference": 0.147, "mean_absolute_difference_as_percent_of_the_mean_size": 42.7, "mean_absolute_difference_in_changes_between_members_as_percent_of_their_mean_size": 21.2}, "rev-vdW-DF2 against r²SCAN+rVV10": {"on_each_member's_sign": {"agree": 2, "disagree": 0, "too_close_to_tell": 1}, "on_each_pair's_order": {"agree": 3, "disagree": 0}, "mean_difference": 0.0833, "mean_absolute_difference_as_percent_of_the_mean_size": 24.3, "mean_absolute_difference_in_changes_between_members_as_percent_of_their_mean_size": 11.5}, "RPBE against r²SCAN+rVV10": {"on_each_member's_sign": {"agree": 1, "disagree": 2}, "on_each_pair's_order": {"agree": 3, "disagree": 0}, "mean_difference": 0.437, "mean_absolute_difference_as_percent_of_the_mean_size": 127.2, "mean_absolute_difference_in_changes_between_members_as_percent_of_their_mean_size": 26.9}}}]}